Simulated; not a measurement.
{"formula": "SrLaAuS3", "space_group": "P2_1/m", "property": "band gap", "method": {"name": "HSE06, without phonons or spin–orbit coupling, but for the values that name the coupling", "program": "dft", "known_error": "In our tests on 150 semiconductors to which it gave 1 to 4 eV, HSE06 missed the measured gap by 0.3 eV on average, and was up to about 1 eV too narrow in ionic ones."}, "notes": ["The change that spin–orbit coupling makes to the gap is from HSE06 made self-consistent with it.", "In our tests on 16 gaps under 4 eV, HSE06 with the coupling was 0.2 eV narrower than measured on average, and it can be 1 eV narrower in an ionic crystal."], "caution": "The crystal's structure or ground state is in some doubt; see the notes after the results.", "values": {"band_gap_eV": 1.1, "gap_type": "direct", "valence_top_at": "Γ", "conduction_bottom_at": "Γ", "least_direct_gap_eV": 1.1, "band_gap_with_spin_orbit_eV": 1.05, "least_direct_gap_with_spin_orbit_eV": 1.05}, "structure": {"cell": {"a": 7.694, "b": 4.092, "c": 9.774, "beta": 103.49}, "sites": [["Sr", "2e", 0.278, 0.25, 0.3054], ["La", "2e", 0.7134, 0.25, 0.1519], ["Au", "2e", 0.1191, 0.25, 0.5868], ["S", "2e", 0.0182, 0.25, 0.814], ["S", "2e", 0.5584, 0.25, 0.8557], ["S", "2e", 0.702, 0.25, 0.4529]], "relaxed_in": "r²SCAN+rVV10", "starting_structure": "a calculated one from the Open Quantum Materials Database"}, "ground_state": {"method": "r²SCAN+rVV10", "program": "dft", "energy_above_hull_meV_per_atom": 120, "band_gap_eV": 0.51, "band_gap_with_spin_orbit_eV": 0.46, "magnetic_order": "none"}, "notes_on_the_results": {"notes": ["The remaining notes are on the crystal's structure and ground state.", "The crystal's relaxation moved far from the starting structure."]}, "run_times": {"this_property": ["HSE06 single point with band energies (12 atoms, 70 k-points, bands at 2 k-points): 42 s on 16 vCPUs (AMD EPYC).", "HSE06 single point (12 atoms, 12 k-points): 11 s on 16 vCPUs (AMD EPYC).", "HSE06+SOC single point (12 atoms, 12 k-points): 53 s on 16 vCPUs (AMD EPYC).", "Together these used 28 vCPU-minutes."]}}